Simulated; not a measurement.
{"formula": "CaCdPb", "space_group": "P-62m", "property": "Seebeck coefficient against doping and temperature", "of": {"carriers": "electrons"}, "method": {"name": "Boltzmann equation at a constant relaxation time, on r²SCAN's bands with spin–orbit coupling", "program": "The DFT code and BoltzTraP2 26.3.1", "known_error": "In our tests on six undoped semimetals at 300 K, it had the wrong sign in four, and missed the measured coefficients by 9 to 177 μV/K. In later tests with the DFT code on ScAs and WSi₂, whose bands overlap by over 1 eV, it had the right signs, and missed their small coefficients by up to 7 μV/K. Our only test on a doped crystal whose bands overlap by over 0.1 eV in r²SCAN was Cu₃SbSe₄, which is really a semiconductor, and there it missed measured coefficients by up to 340 μV/K."}, "notes": ["BoltzTraP2 interpolated the bands from 629 k-points that symmetry leaves distinct, and misses further points near the edges by about 4 meV.", "Each mass is that of one parabolic band with as many electrons and the same conductivity or Seebeck coefficient. Those are of the electrons alone, and count the undoped crystal's own among them.", "The values without an axis are for grains of all orientations side by side.", "While one sign of carrier conducts, the coefficient depends on how the relaxation time changes with energy, and not on its length. The second set of values has scattering in proportion to the density of states, which in doped crystals missed measurements by more, nearly always falling short, and sometimes had the wrong sign. Among undoped semimetals it had the measured sign in CoSi, NbP, NbAs, TaAs and ScAs, but on r²SCAN's bands not in Fe₂VAl.", "Doping only moves the Fermi level in the static crystal's bands, which is crude at 10²¹ per cm³. Phonon drag and polarons are left out, and whether the crystal can be so doped or so heated isn't calculated.", "The remaining notes are on the crystal's structure and ground state.", "A real form can lie above another if it is made at high pressure or temperature. DFT can also misrank two forms, as r²SCAN puts rutile above anatase, and hcp Co above bcc."], "caution": "Some of these results are doubtful; see the notes after them.", "values": {"net_doping_per_cm3": [1e+18, 1e+19, 1e+20, 1e+21], "seebeck_coefficient_microvolt_per_K": {"300 K": [-28, -28, -26, -14], "600 K": [-49, -48, -46, -28], "900 K": [-59, -59, -58, -39]}, "seebeck_coefficient_with_scattering_by_density_of_states_microvolt_per_K": {"300 K": [-27, -27, -25, -7], "600 K": [-27, -28, -28, -15], "900 K": [-25, -25, -26, -19]}, "seebeck_coefficient_by_axis_microvolt_per_K": {"a": {"300 K": [-31, -30, -27, -11], "600 K": [-53, -53, -49, -22], "900 K": [-64, -64, -61, -32]}, "c": {"300 K": [-21, -22, -22, -23], "600 K": [-38, -38, -39, -41], "900 K": [-47, -47, -50, -54]}}, "conductivity_over_relaxation_time_1e18_per_ohm_m_s": {"300 K": [99, 100, 100, 150], "600 K": [98, 98, 100, 150], "900 K": [98, 98, 100, 140]}, "conductivity_over_relaxation_time_by_axis_1e18_per_ohm_m_s": {"a": {"300 K": [110, 110, 110, 160], "600 K": [100, 100, 110, 150], "900 K": [100, 100, 110, 150]}, "c": {"300 K": [82, 82, 85, 130], "600 K": [85, 86, 89, 130], "900 K": [90, 91, 94, 130]}}, "undoped_seebeck_coefficient_microvolt_per_K": {"300 K": -28, "600 K": -49, "900 K": -59}, "undoped_seebeck_coefficient_with_scattering_by_density_of_states_microvolt_per_K": {"300 K": -27, "600 K": -27, "900 K": -25}, "undoped_seebeck_coefficient_by_axis_microvolt_per_K": {"a": {"300 K": -31, "600 K": -53, "900 K": -64}, "c": {"300 K": -21, "600 K": -38, "900 K": -47}}, "undoped_conductivity_over_relaxation_time_1e18_per_ohm_m_s": {"300 K": 99, "600 K": 98, "900 K": 98}, "undoped_conductivity_over_relaxation_time_by_axis_1e18_per_ohm_m_s": {"a": {"300 K": 110, "600 K": 100, "900 K": 100}, "c": {"300 K": 82, "600 K": 85, "900 K": 90}}, "undoped_carriers_of_each_sign_per_cm3": {"300 K": 5.9e+20, "600 K": 6.1e+20, "900 K": 6.4e+20}, "fermi_level_above_the_conduction_band_bottom_eV": {"300 K": [0.17, 0.17, 0.18, 0.32], "600 K": [0.16, 0.17, 0.18, 0.32], "900 K": [0.16, 0.16, 0.17, 0.31]}, "conductivity_mass_in_electron_masses": {"300 K": [0.26, 0.26, 0.26, 0.31], "600 K": [0.27, 0.27, 0.28, 0.32], "900 K": [0.29, 0.29, 0.3, 0.34]}, "seebeck_mass_in_electron_masses": {"300 K": [1.2, 1.2, 1.1, 0.86], "600 K": [1.2, 1.1, 1.1, 0.86], "900 K": [1.1, 1.1, 1.0, 0.86]}, "highest_power_factor_over_relaxation_time_1e10_W_per_m_K2_s": {"300 K": 7.9, "600 K": 23, "900 K": 34}, "doping_at_that_power_factor_per_cm3": {"300 K": 1e+17, "600 K": 1e+17, "900 K": 1e+19}, "seebeck_coefficient_at_that_power_factor_microvolt_per_K": {"300 K": -28, "600 K": -49, "900 K": -59}, "overlap_of_these_bands_eV": 0.81}, "structure": {"cell": {"a": 7.795, "c": 4.746}, "sites": [["Ca", "3f", 0.4253, 0, 0], ["Cd", "3g", 0.7493, 0, 0.5], ["Pb", "1a", 0, 0, 0], ["Pb", "2d", "1/3", "2/3", 0.5]], "relaxed_in": "r²SCAN", "starting_structure": "a calculated one from the Materials Project"}, "ground_state": {"method": "r²SCAN", "program": "dft", "energy_above_hull_meV_per_atom": 8, "magnetic_order": "none"}, "notes_on_the_results": {"notes": ["The undoped crystal's own electrons and holes change the coefficient by 10 μV/K or more up to 10²¹ per cm³ at 300 K, up to 10²¹ at 600 K and up to 10²¹ at 900 K, and the second set's often at heavier doping and lower temperature too. Those values hang on the overlap, and on giving electrons and holes the same relaxation time. r²SCAN can close a real gap. HSE06 gives these bands no gap.", "The bands have an overlap of 0.81 eV, against an overlap of 0.48 eV without spin–orbit coupling. A narrow gap or an overlap can change much with the method, and these results with it.", "Within 0.3 eV of their bottom, the conduction bands have minima at K (2 valleys) and at a point near k = (0.2, 0.2, 0.43) (6 valleys, 0.03 eV higher). Here k is in the reciprocal axes of the conventional cell. Valleys with a barrier of under 15 meV between them count as one.", "If the real crystal has a gap, even HSE06 may leave it too narrow or closed, since the structure was relaxed without one, which can move the bonds that set it.", "The undoped values hang on the overlap, and the coefficient above all on the assumption that electrons and holes have the same relaxation time.", "The highest power factor is sought among the dopings of 10¹⁷ to 10²¹ per cm³ that give the coefficient the carriers' own sign, and leave the Fermi level within 0.5 eV of the overlap. At 300 and 600 K it is still rising at one of those limits. At 300, 600 and 900 K its coefficient is under 100 μV/K in size, so the carriers' own conduction of heat would leave a poor thermoelectric.", "The remaining notes are on the crystal's structure and ground state.", "The crystal lies 8 meV per atom above another structure of this formula, one from our own calculations in space group P6_3mc."]}, "run_times": {"this_property": ["r²SCAN+SOC single point with band energies, 4 runs (9 atoms, 243 k-points): from 32 s (bands at 25 k-points) to 2.5 min (bands at 254 k-points) on 16 vCPUs (Intel Xeon), summing to 6.7 min.", "BoltzTraP2, band interpolation and Boltzmann transport (9 atoms, 22 bands, 629 irreducible k-points): 21 s on 4 vCPUs (AMD EPYC).", "BoltzTraP2, band interpolation and search for valleys (9 atoms, 22 bands, 629 irreducible k-points): 13 s on 4 vCPUs (AMD EPYC).", "Together these used 1.8 vCPU-hours."]}}